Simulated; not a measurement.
{"fragment": "CuF", "formula": "CuF", "face": "Cu(111)", "about": "Part of a network of reactions for the thermal atomic layer deposition of Cu on itself. The slab was cut from the crystal at rev-vdW-DF2's lattice (a = 3.608 Å), and is 6.2 Å thick, with its lowest 50% of atoms held. In rev-vdW-DF2's tests of this slab with Cl, CO and an adatom, a finer k-mesh than the energies' moved an energy of adsorption by up to 0.02 eV (1.4%), a wider cell (where the site was the same) by 0.03 eV (2.2%), and more held layers by 0.04 eV (3.0%), where the percentages are of those energies' mean size.", "method": "Plane-wave PAW DFT. rev-vdW-DF2 made the structures and vibrations, from starts that learned potentials proposed, and r²SCAN+rVV10, optB88-vdW and RPBE are single points on those structures. optB88-vdW is close kin to rev-vdW-DF2, so their agreement shows little, and RPBE has no dispersion, so it binds large fragments too weakly. A star marks what is adsorbed. Each fragment is alone in its cell on a clean face, where a film that grows is crowded and rough. Energies are electronic, with no zero-point energy unless they say so. The slab is Cu64, with its lowest 32 atoms held, in a cell of 0.90 nm² by 22.5 Å, with a dipole correction. Its k-mesh is 2×2 shifted for structures and 4×4 shifted for energies, which are extrapolated from a Gaussian smearing of 0.2 eV. Each energy had a search for lower electronic states. rev-vdW-DF2's also tested for a magnet, and the other methods have spin only where it found one. Free molecules and solids were relaxed in rev-vdW-DF2 too, in cells and meshes of their own, and each method has one cutoff for them and the slab. Atoms count as bonded within 1.22 times the sum of their covalent radii plus 0.1 Å, and hollows of different stacking aren't told apart. Wavenumbers are with the slab held still, so by the reduced mass the stretch of a bond to one of its atoms is too low, by up to about half where that atom is much the lighter.", "search": "The learned potential PET-MAD relaxed 40 starts, which were made by docking it at random sites. It then tried 16 changes to the lowest. Another learned potential relaxed 48 more starts. DFT relaxed 4 of the proposed structures.", "known_errors": ["Against 9 binding energies of H, O and small molecules on Ru, Rh and Ir, derived from measurements, the mean absolute error was 0.33 eV (29% of the mean size) in rev-vdW-DF2, 0.49 (43%) in r²SCAN+rVV10, 0.33 (29%) in optB88-vdW and 0.29 (25%) in RPBE. In rev-vdW-DF2, all of them were too strong. RPBE's error is mostly that of NH₃ and two alkanes, which it binds too weakly or not at all. In rev-vdW-DF2, 7 differences between them of over 0.2 eV (0.61 on average) were 25% off, and 100% had the right sign. So rev-vdW-DF2 missed our pass mark (0.2 eV and 25%, with differences under 50% off and 85% right in sign). Trends between faces are barely tested. No measured case had a halogen, a precursor or a large ligand, or was on Mo or a compound.", "In all 26 whole reactions that were checked against tabulated enthalpies (of metal halides, carbonyls and RuO₄), all four methods put the way from the gaseous precursor to the film too far uphill, by a mean 1.6 to 1.9 eV a molecule (47% to 57% of the mean size). Their spread doesn't show this error, and how it's shared among the steps is unknown.", "A random 75 early fragments were searched again, about three times as hard and from another seed. In rev-vdW-DF2 that found a state over 0.1 eV lower (3% of a mean formation energy) in 6 of them, by at most 0.8 eV. The larger ones among them had had about 50 to 65 starts on PET-MAD, where later ones have 112."], "first_starts_that_became_something_else_on_PET-MAD": {"Cu* + F*": 1}, "adsorption_energy_eV": {"reaction": "CuF(g) → CuF*", "rev-vdW-DF2": -2.4, "r²SCAN+rVV10": -2.92, "optB88-vdW": -2.44, "RPBE": -1.78, "range": "1.14 eV, 48% of their mean size (0.52 eV without RPBE)", "signs": "agree"}, "formation_energy_eV": {"reaction": "Cu(solid) + HF(g) → CuF* + 0.5 H2(g)", "rev-vdW-DF2": 0.6, "r²SCAN+rVV10": 0.53, "optB88-vdW": 0.48, "RPBE": 0.76, "range": "0.28 eV, 47% of their mean size (0.12 eV without RPBE)", "signs": "agree"}, "desorption": {"about": "Whole, by detailed balance with an ideal gas, assuming that every collision sticks with no barrier, on 15 sites a nm². It may react sooner. The adsorbate's atoms vibrate harmonically on a rigid slab, with imaginary modes and those under 50 cm⁻¹ raised to that, which understates the entropy of what is loosely bound.", "°C": [200, 300, 400], "rev-vdW-DF2_zero_point_change_on_adsorbing_eV": 0.02, "free_energy_of_adsorption_at_10_Pa_eV": {"rev-vdW-DF2": [-1.24, -1.01, -0.78], "r²SCAN+rVV10": [-1.75, -1.52, -1.29], "optB88-vdW": [-1.28, -1.04, -0.81], "RPBE": [-0.62, -0.38, -0.15]}, "log10_rate_constant_per_s": {"rev-vdW-DF2": [-9.3, -5.0, -2.0], "r²SCAN+rVV10": [-14.7, -9.5, -5.8], "optB88-vdW": [-9.7, -5.3, -2.2], "RPBE": [-2.6, 0.5, 2.7], "range": [12.1, 10.0, 8.5], "range_without_RPBE": [5.4, 4.5, 3.8]}}, "in_rev-vdW-DF2": {"bonded": "Cu to 3 Cu; F to 1 Cu", "bonds_to_the_slab_Å": {"Cu1–Cu(s)": [2.35, 2.35, 2.51], "F2–Cu(s)": [2.07]}, "own_bonds_Å": {"Cu1–F2": 1.93}, "bader_charge_e": -0.36, "bader_charges_e": {"Cu1": 0.33, "F2": -0.69}, "work_function_eV": {"clean": 5.02, "with_it": 5.21}, "d_band_centre_of_the_bonded_atoms_when_clean_eV": -2.44, "largest_move_of_a_slab_atom_Å": 0.19, "wavenumbers_cm-1": "66 77 110 178 201 380", "poses_and_their_eV_above_it_on_the_structures_mesh": [["Cu to 3 Cu; F to 1 Cu", 0.0], ["Cu to 3 Cu", 0.02]], "structure_Å": "Cu1 0.00 0.00 1.79; F2 -0.01 1.89 2.17; Cu(s) -0.01 -1.86 0.10; Cu(s) -1.36 0.29 -0.10; Cu(s) 1.36 0.29 -0.11; Cu(s) 0.00 2.49 0.19"}, "run_times": ["a search for a fragment's poses with the learned potential PET-MAD (66 atoms): 146 s on 16 vCPUs (AMD EPYC).", "relaxations with a learned potential, and not DFT (66 atoms): 7 s on one shared H100.", "rev-vdW-DF2 relaxation of a slab, 5 runs (64 to 66 atoms): 33 to 284 s each on 16 vCPUs (AMD EPYC, Intel Xeon).", "rev-vdW-DF2 single point on a slab, with a search for lower electronic states, 4 runs (64 to 66 atoms): 61 to 463 s each on 16 vCPUs (AMD EPYC, Intel Xeon).", "r²SCAN+rVV10 single point on a slab, with a search for lower electronic states, 2 runs (64 to 66 atoms): 156 to 608 s each on 16 vCPUs (AMD EPYC, Intel Xeon).", "optB88-vdW single point on a slab, with a search for lower electronic states, 2 runs (64 to 66 atoms): 50 to 51 s each on 16 vCPUs (AMD EPYC).", "RPBE single point on a slab, with a search for lower electronic states, 2 runs (64 to 66 atoms): 42 to 97 s each on 16 vCPUs (AMD EPYC, Intel Xeon).", "rev-vdW-DF2 force constants of an adsorbate by finite differences in the DFT code (66 atoms): 109 s on 16 vCPUs (AMD EPYC)."]}